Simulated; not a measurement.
{"formula": "Na2MnGeBr6", "space_group": "R3", "property": "refractive index and optical absorption", "method": {"name": "r²SCAN+U+rVV10 by independent particles, moved to HSE06's gap, without excitons, local fields, phonons or spin–orbit coupling", "program": "dft", "known_error": "We have no test on magnets, and in our tests on 54 other crystals with direct gaps over 1.2 eV, it missed the refractive index measured below the gap by 3% on average."}, "notes": ["In a magnet one shift for all transitions is crude, and those within an ion's own shell, which colour many such crystals, are missing.", "The onsets share the error of HSE06's gap. We have no test on such magnets, and in our tests on 44 magnetic insulators of 3d metals HSE06 missed the measured gap by 0.7 eV on average.", "The remaining notes are on the crystal's structure and ground state.", "In our tests on five chlorides and bromides, the gap in r²SCAN with a U was up to 1.5 eV too narrow.", "r²SCAN+U+rVV10 can choose the wrong magnetic order, or give one to a crystal that really has none."], "caution": "Some of these results are doubtful; see the notes after them.", "structure": {"cell": {"a": 7.108, "c": 19.017}, "sites": [["Na", "3a", 0, 0, 0], ["Na", "3a", 0, 0, 0.4957], ["Mn", "3a", 0, 0, 0.6951], ["Ge", "3a", 0, 0, 0.1967], ["Br", "9b", 0.0008, 0.3679, 0.434], ["Br", "9b", 0.0439, 0.6957, 0.2708]], "relaxed_in": "r²SCAN+U+rVV10 (U = 1.7 eV on Mn)", "starting_structure": "a calculated one from the Alexandria database"}, "values": {"refractive_index_at_long_wavelengths": 2.04, "electronic_permittivity": 4.17, "refractive_index_at_589_nm": 2.14, "birefringence_at_long_wavelengths": 0.003, "birefringence_at_589_nm": 0.007, "abbe_number": 14, "onset_of_direct_absorption_at_1_per_μm_eV": 3.81, "onset_above_band_gap_eV": 0.18, "onset_of_direct_absorption_at_10_per_μm_eV": 4.02, "direct_absorption_at_589_nm_per_μm": 0, "efficiency_of_an_ideal_solar_cell_0.5_μm_thick_by_direct_absorption_percent": 0.3}, "ground_state": {"method": "r²SCAN+U+rVV10", "program": "dft", "energy_above_hull_meV_per_atom": 39, "magnetic_order": "antiferromagnetic"}, "notes_on_the_results": {"notes": ["Every transition is moved up by 0.54 eV, which makes the least direct gap 3.70 eV, as in HSE06. The band gap in HSE06 is 3.63 eV, and without phonons nothing is absorbed between the two.", "The transition across r²SCAN+U+rVV10's least direct gap is forbidden or nearly so: its Kane energy 2|p|²/m is under 0.01 eV. The first transition at that point whose mean Kane energy is 1 eV or more lies 0.38 eV higher.", "The polarisations' onsets lie close together: their spread, from where one reaches 1 per μm to where all do, is 0.04 eV.", "Up to 11 eV, the mean ε₂, smoothed by 0.1 eV, has peaks of 4.9 at 4.5 eV, 5.2 at 5.6 eV and 4.5 at 9.7 eV.", "The order of its spins splits polarisations that the given structure makes alike, so the spread of the onsets is unsure, and the birefringence may owe something to that order."]}, "run_times": {"this_property": ["HSE06 single point with band energies (20 atoms, 12 k-points, bands at 6 k-points, spin-polarised): 2.0 min on 16 vCPUs (Intel Xeon).", "r²SCAN+U+rVV10 single point with independent-particle optics (20 atoms, 100 k-points, 198 bands, k·p interpolation between the k-points, spin-polarised): 5.1 min on 16 vCPUs (Intel Xeon).", "r²SCAN+U+rVV10 single point with independent-particle optics (20 atoms, 100 k-points, 1 k-point for the optics, 53 empty bands, spin-polarised): 2.7 min on 16 vCPUs (Intel Xeon).", "Together these used 2.6 vCPU-hours."]}}